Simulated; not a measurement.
{"material": "amorphous SiO₂/largely crystalline HfO₂ with an oxide layer of 75% Ca and 25% La", "family": "dipole layers between amorphous silica and largely crystalline hafnia", "design": {"dopant": "La", "codopant": "Ca", "share": 75}, "added_cations_1e14_per_cm2": {"Ca": 5.44, "La": 1.81}, "method": "Learned potentials made this structure. NEP89 quenched the two films, and PET-MAD relaxed them, and then, with every mass set to 25 u, melted the middle of the stack at 5000 K, held it at 3200 K for 4.5 ps, cooled it to 1400 K in 9 ps and then to 100 K, and relaxed it. r²SCAN at 500 eV (PAW, Γ point, dipole correction) then relaxed it for up to 12 steps, towards 0.12 eV/Å. Atoms tagged 0 stayed where the potentials put them, and those tagged 2 moved as one body. The undoped stacks' and crystalline oxides' values were calculated beforehand in the DFT code, with the same PAW files. A threshold shift is the vacuum step of a blank, which is the same stack with a layer of HfO₂, less this stack's.", "check_against_measurements": "This method missed its check: for six elements, differences between mean shifts were 0.32 V off, where 0.25 was allowed and predicting no change gives 0.44. That supports a large change's direction, and not its size. The other quantities are unchecked. No measured shift was compared for Ca.", "limits": "There is no silicon channel, gate metal or fixed charge, and the layer was put at the interface by hand. The potentials have no explicit long-range electrostatics. PET-MAD's energies favour large dipoles more than r²SCAN's do, so it probably exaggerates differences between layers. The slab's free faces can set its gap. The melt's height is fixed by an assumed volume for each oxide, which the added thickness mostly repeats.", "note": "This is one small glass. Its step scatters from glass to glass by 0.6 to 1.2 V, depending on the layer, so only the mean of many is a prediction. A state's shares are as the DFT code divides it among the atoms, and another division would give other shares.", "zero_of_the_shifts": "The blank only adds HfO₂ to HfO₂, which should shift nothing, yet its vacuum step lies 0.26 ± 0.05 V from that of the stack with no layer, for an unknown cause. So the zero of these shifts is unsure by about that much, and those from the blank were mostly more negative than the measured ones.", "threshold_shift_of_all_cells_V": {"mean": -0.811, "standard_error": 0.077, "cells": 128, "mean_from_the_stack_with_no_layer": -0.547}, "r2SCAN": {"vacuum_step_hafnia_less_silica_eV": -0.37, "slab_gap_eV": 4.223, "highest_filled_state_shares": {"Si": 0.0, "O": 0.93, "Hf": 0.03, "La": 0.01, "Ca": 0.03}, "lowest_empty_state_shares": {"Si": 0.22, "O": 0.67, "Hf": 0.01, "La": 0.01, "Ca": 0.09}, "threshold_shift_V": -1.605, "largest_force_left_eV_per_angstrom": 0.148, "dopants": {"Ca": {"effective_coordination_number": 4.54, "oxygen_bond_angstrom": 2.383, "share_of_its_oxygens_on_Si": 0.75, "share_of_its_oxygens_on_Hf": 0.38}, "La": {"effective_coordination_number": 5.43, "oxygen_bond_angstrom": 2.409, "share_of_its_oxygens_on_Si": 0.64, "share_of_its_oxygens_on_Hf": 0.45}}, "Si_O_Si_bridges": 39, "oxygens_on_one_Si": 18, "O_O_bonds": 0}, "structure_from_the_learned_potentials": {"cell_angstrom": [10.5, 10.5, 29.0], "elements": "Si Si O O O Si O Si Si O O Si O O Si O O O O O O Si O O Si Si Si Si O O O Si O O O O Si O Si O O O O O Si O O O Si O O Si O Si O O Si O O O Si O Si O O O O O Si O Si O O O O Hf O Hf O Hf O O Hf O Hf Hf O O Hf O O O Hf O Hf O Hf O O O Hf O Hf O Hf Hf O Hf O O O O O O O O O O O O Hf O O O O Hf Hf O O Hf O O O Hf Hf Hf O Hf O O Hf O O O O O La Ca O Ca Ca Ca O Ca O La O O O O Ca", "tags": "01101100010001111011011010111101100111011111110010010011101000001100010021211111222212222112121221111122111221211121212122121212122221222111221111111111111111111", "positions_angstrom": [[5.265, 9.789, 6.326], [7.528, 5.747, 9.416], [3.835, 5.249, 15.207], [4.364, 3.748, 6.731], [8.567, 5.133, 10.553], [3.797, 4.092, 16.267], [2.082, 4.79, 7.382], [4.171, 7.804, 8.339], [0.012, 1.104, 7.053], [2.54, 7.002, 11.91], [4.382, 6.175, 8.059], [0.307, 8.926, 6.061], [2.952, 1.602, 7.536], [9.735, 0.126, 11.457], [0.989, 6.648, 12.324], [1.046, 0.708, 15.313], [8.259, 5.36, 15.447], [5.263, 8.869, 7.704], [10.089, 2.871, 11.077], [0.338, 8.154, 11.97], [6.665, 4.502, 8.852], [3.415, 8.272, 12.449], [1.774, 2.93, 9.272], [0.81, 10.486, 6.165], [9.483, 8.916, 11.512], [8.231, 9.89, 6.298], [10.061, 1.338, 15.058], [5.678, 8.115, 10.757], [4.234, 1.856, 12.143], [3.397, 9.785, 11.89], [0.596, 0.721, 8.551], [7.71, 6.812, 15.964], [1.595, 1.286, 12.025], [3.448, 6.298, 5.69], [4.139, 8.991, 5.4], [6.389, 9.488, 10.615], [3.108, 0.835, 11.569], [8.972, 7.869, 16.204], [2.056, 1.378, 8.869], [2.932, 8.507, 13.954], [9.229, 8.514, 9.89], [8.323, 8.539, 12.526], [6.617, 6.765, 10.376], [6.511, 2.542, 10.954], [10.054, 4.404, 10.472], [6.505, 1.4, 13.49], [1.498, 8.148, 5.27], [10.365, 4.466, 8.858], [10.492, 1.561, 12.004], [6.758, 9.815, 5.64], [2.825, 8.132, 7.481], [6.676, 2.919, 9.355], [8.307, 6.558, 8.151], [2.994, 7.885, 5.873], [4.275, 7.989, 9.91], [2.99, 0.699, 9.951], [5.813, 2.437, 12.448], [8.932, 0.849, 6.69], [0.657, 6.377, 13.875], [9.318, 9.075, 5.372], [3.603, 5.219, 6.951], [0.397, 2.699, 6.942], [4.455, 2.186, 7.338], [5.073, 0.924, 6.5], [7.974, 2.185, 8.867], [0.489, 5.417, 11.353], [5.297, 2.321, 8.737], [10.45, 8.149, 7.48], [1.056, 3.74, 8.051], [5.038, 7.782, 12.289], [9.045, 8.014, 8.309], [8.076, 9.159, 7.731], [2.058, 5.584, 23.67], [5.64, 7.014, 19.695], [9.054, 5.584, 23.666], [9.176, 8.477, 18.247], [7.408, 9.558, 18.173], [3.873, 5.925, 19.551], [0.264, 9.735, 18.071], [7.336, 0.536, 19.592], [9.047, 2.774, 23.726], [2.053, 0.333, 23.676], [0.305, 1.625, 23.304], [0.309, 0.372, 21.72], [9.059, 3.075, 18.305], [9.06, 9.463, 22.206], [9.059, 0.335, 23.678], [0.304, 3.098, 21.918], [3.806, 6.874, 23.302], [7.304, 1.889, 17.947], [7.333, 4.355, 18.086], [5.555, 8.024, 23.729], [7.256, 5.786, 19.509], [5.551, 0.333, 23.662], [2.05, 8.45, 18.397], [7.314, 0.366, 21.72], [2.057, 4.211, 22.199], [9.093, 4.43, 19.999], [2.042, 4.453, 19.955], [2.03, 1.736, 19.928], [5.64, 3.094, 18.356], [5.567, 9.738, 20.023], [9.051, 4.209, 22.2], [7.292, 5.62, 21.72], [0.305, 5.818, 19.529], [3.791, 0.686, 19.695], [2.116, 6.936, 19.832], [5.549, 4.214, 22.203], [2.058, 2.776, 23.727], [9.104, 9.699, 20.065], [2.056, 8.026, 23.728], [3.75, 2.008, 18.105], [1.975, 9.705, 20.081], [5.512, 4.454, 19.989], [7.31, 8.344, 21.917], [9.03, 1.728, 19.82], [5.551, 5.582, 23.681], [5.296, 9.33, 16.299], [3.794, 0.364, 21.715], [0.225, 4.495, 17.943], [5.557, 9.455, 22.199], [5.548, 2.774, 23.727], [0.404, 7.212, 18.027], [3.807, 8.34, 21.909], [0.339, 1.971, 18.112], [3.801, 1.624, 23.296], [1.967, 3.129, 18.383], [3.803, 3.088, 21.901], [6.943, 6.954, 17.459], [7.305, 6.873, 23.304], [0.309, 8.344, 21.907], [0.31, 5.621, 21.715], [7.298, 3.094, 21.908], [0.302, 0.572, 19.633], [0.309, 6.878, 23.298], [2.058, 9.462, 22.201], [3.81, 5.617, 21.718], [5.53, 8.652, 18.22], [2.331, 3.368, 16.291], [3.708, 9.85, 18.24], [7.301, 1.627, 23.298], [9.061, 8.024, 23.73], [3.842, 7.313, 17.968], [8.93, 6.952, 19.561], [2.191, 8.729, 16.378], [10.02, 1.966, 13.49], [0.469, 8.826, 14.969], [7.156, 9.757, 14.196], [6.694, 7.325, 14.784], [0.096, 4.741, 15.557], [7.143, 3.151, 15.075], [7.918, 0.247, 9.747], [5.173, 3.188, 16.26], [6.906, 6.048, 12.895], [9.1, 0.026, 15.028], [4.213, 7.436, 15.503], [5.606, 1.726, 19.849], [6.061, 3.924, 13.104], [9.444, 2.636, 15.909], [3.872, 4.597, 17.915], [3.247, 0.358, 16.211]]}, "structure_after_r2SCAN": {"cell_angstrom": [10.5, 10.5, 29.0], "elements": "Si Si O O O Si O Si Si O O Si O O Si O O O O O O Si O O Si Si Si Si O O O Si O O O O Si O Si O O O O O Si O O O Si O O Si O Si O O Si O O O Si O Si O O O O O Si O Si O O O O Hf O Hf O Hf O O Hf O Hf Hf O O Hf O O O Hf O Hf O Hf O O O Hf O Hf O Hf Hf O Hf O O O O O O O O O O O O Hf O O O O Hf Hf O O Hf O O O Hf Hf Hf O Hf O O Hf O O O O O La Ca O Ca Ca Ca O Ca O La O O O O Ca", "tags": "01101100010001111011011010111101100111011111110010010011101000001100010021211111222212222112121221111122111221211121212122121212122221222111221111111111111111111", "positions_angstrom": [[5.265, 9.789, 6.326], [7.559, 5.727, 9.405], [3.545, 4.434, 14.959], [4.364, 3.748, 6.731], [8.592, 5.076, 10.563], [3.565, 3.235, 15.978], [2.082, 4.79, 7.382], [4.171, 7.804, 8.339], [0.012, 1.104, 7.053], [2.683, 6.906, 12.115], [4.382, 6.175, 8.059], [0.307, 8.926, 6.061], [2.952, 1.602, 7.536], [9.829, 0.013, 11.415], [1.086, 6.516, 12.29], [0.84, 0.109, 15.113], [8.27, 4.76, 15.053], [5.263, 8.869, 7.704], [10.058, 2.82, 11.107], [0.444, 8.017, 11.916], [6.665, 4.502, 8.852], [3.506, 8.296, 12.476], [1.771, 2.928, 9.277], [0.81, 10.486, 6.165], [9.578, 8.799, 11.478], [8.231, 9.89, 6.298], [9.905, 0.848, 14.911], [5.742, 8.066, 10.731], [4.262, 1.669, 12.035], [3.178, 9.666, 11.734], [0.596, 0.721, 8.551], [7.574, 6.113, 15.656], [1.618, 1.318, 11.944], [3.448, 6.298, 5.69], [4.139, 8.991, 5.4], [6.486, 9.408, 10.503], [3.075, 0.741, 11.489], [8.709, 7.288, 15.877], [2.056, 1.378, 8.869], [3.249, 8.642, 13.999], [9.288, 8.454, 9.873], [8.45, 8.359, 12.494], [6.646, 6.693, 10.385], [6.598, 2.348, 10.868], [10.09, 4.343, 10.463], [6.514, 0.968, 13.269], [1.498, 8.148, 5.27], [10.365, 4.466, 8.858], [10.511, 1.465, 11.976], [6.758, 9.815, 5.64], [2.825, 8.132, 7.481], [6.706, 2.892, 9.295], [8.307, 6.558, 8.151], [2.994, 7.885, 5.873], [4.312, 7.942, 9.91], [3.02, 0.656, 9.875], [5.849, 2.106, 12.343], [8.932, 0.849, 6.69], [0.683, 6.122, 13.785], [9.318, 9.075, 5.372], [3.603, 5.219, 6.951], [0.397, 2.699, 6.942], [4.455, 2.186, 7.338], [5.073, 0.924, 6.5], [8.01, 2.196, 8.774], [0.614, 5.337, 11.248], [5.297, 2.321, 8.737], [10.45, 8.149, 7.48], [1.056, 3.74, 8.051], [5.121, 7.889, 12.266], [9.045, 8.014, 8.309], [8.076, 9.159, 7.731], [1.852, 4.572, 23.34], [5.456, 6.016, 19.356], [8.847, 4.572, 23.337], [8.917, 7.499, 18.01], [7.186, 8.624, 17.914], [3.683, 4.954, 19.232], [0.031, 8.753, 17.697], [7.115, -0.404, 19.285], [8.841, 1.762, 23.396], [1.846, -0.679, 23.346], [0.098, 0.613, 22.974], [0.102, -0.64, 21.39], [8.858, 2.116, 18.009], [8.854, 8.451, 21.877], [8.852, -0.677, 23.348], [0.098, 2.086, 21.588], [3.6, 5.861, 22.972], [7.088, 0.947, 17.637], [7.114, 3.42, 17.667], [5.349, 7.011, 23.399], [7.077, 4.788, 19.18], [5.345, -0.679, 23.333], [1.838, 7.466, 18.033], [7.107, -0.646, 21.39], [1.85, 3.199, 21.869], [8.844, 3.443, 19.674], [1.872, 3.467, 19.66], [1.821, 0.741, 19.614], [5.411, 2.127, 18.03], [5.334, 8.76, 19.719], [8.845, 3.197, 21.87], [7.085, 4.608, 21.39], [0.104, 4.867, 19.24], [3.575, -0.296, 19.374], [1.909, 5.954, 19.462], [5.342, 3.201, 21.873], [1.852, 1.764, 23.397], [8.926, 8.697, 19.745], [1.85, 7.014, 23.398], [3.54, 1.042, 17.774], [1.744, 8.697, 19.738], [5.338, 3.461, 19.659], [7.104, 7.332, 21.587], [8.824, 0.726, 19.504], [5.345, 4.569, 23.351], [5.162, 8.396, 16.062], [3.587, -0.648, 21.385], [0.061, 3.539, 17.719], [5.35, 8.443, 21.869], [5.342, 1.762, 23.397], [0.14, 6.212, 17.662], [3.6, 7.328, 21.58], [0.127, 0.998, 17.815], [3.594, 0.612, 22.966], [1.75, 2.157, 18.091], [3.596, 2.076, 21.572], [6.957, 6.074, 17.208], [7.099, 5.861, 22.974], [0.102, 7.332, 21.577], [0.104, 4.609, 21.385], [7.092, 2.082, 21.578], [0.095, -0.426, 19.3], [0.102, 5.865, 22.968], [1.851, 8.45, 21.871], [3.604, 4.605, 21.388], [5.315, 7.689, 17.936], [2.079, 2.567, 16.032], [3.486, 8.865, 17.929], [7.095, 0.615, 22.968], [8.854, 7.011, 23.4], [3.662, 6.335, 17.604], [8.745, 5.964, 19.326], [1.972, 7.768, 16.047], [9.998, 1.739, 13.474], [0.104, 8.343, 14.898], [6.94, 9.239, 14.045], [6.494, 6.555, 14.523], [0.062, 4.155, 15.475], [7.044, 2.617, 15.01], [7.956, 0.334, 9.882], [4.922, 2.301, 15.917], [7.175, 5.415, 12.746], [8.848, -0.364, 14.806], [3.943, 6.64, 15.098], [5.38, 0.751, 19.519], [6.086, 3.532, 13.082], [9.262, 2.063, 15.838], [3.712, 3.646, 17.629], [3.185, -0.565, 15.882]]}, "run_times": ["melt and quench of 2 cells with the learned potential PET-MAD, 64 runs (161 atoms): 1,942 to 5,912 s each on 4 vCPUs (AMD EPYC, Intel Xeon).", "r²SCAN relaxation, 128 runs (161 atoms): 113 to 760 s each on 16 vCPUs (AMD EPYC, Intel Xeon).", "HSE06 single point, 4 runs (161 atoms): 579 to 783 s each on 16 vCPUs (AMD EPYC, Intel Xeon)."]}